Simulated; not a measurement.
{"series": "Ions by the loss of F from CFBrX2, in the gas", "what_changes": "the ligand X", "about": "These values are gathered from the members' own records, and the series may have further members that aren't given here. A pair of members is compared in the methods that have both. The methods disagree on it if two put it in opposite orders, each by more than any stated margin, and it's otherwise too close to tell if one is within that margin. Signs are counted likewise. A percentage is null where the mean size is within the margin. Agreement between methods doesn't show that they're right.", "quantities": [{"quantity": "the threshold at 0 K of dissociative attachment, with the electron on what is lost, in eV", "methods_and_checks": ["A threshold is the least energy that an electron has to bring for the parts at rest, with no barrier or resonance calculated, and a negative one means that the step gives out energy. Single points in PySCF, in a triple-zeta basis with diffuse functions (quadruple zeta for CCSD(T)), on ωB97X-D3(BJ) structures, with a shared spin–orbit shift and, unless the value is vertical, zero-point energy. A member may never have been made. Each ion has the lowest form that any start reached. Other isomers weren't searched for, and may lie lower. Thresholds of attachment aren't checked against measurements."], "members": [{"member": "e⁻ + CH2FBr → CH2Br + F⁻ (X = H)", "ωB97M-V": 1.36, "PBE0-D3(BJ)": 1.35, "r²SCAN-D4": 1.24, "B2GP-PLYP-D3(BJ)": 1.24, "CCSD(T)": 1.3}, {"member": "e⁻ + CFCl2Br → CCl2Br + F⁻ (X = Cl)", "ωB97M-V": 1.18, "PBE0-D3(BJ)": 1.08, "r²SCAN-D4": 1.05, "B2GP-PLYP-D3(BJ)": 1.01, "CCSD(T)": 1.13}, {"member": "e⁻ + CFBrI2 → CBrI2 + F⁻ (X = I)", "ωB97M-V": 1.02, "PBE0-D3(BJ)": 0.93, "r²SCAN-D4": 0.9, "B2GP-PLYP-D3(BJ)": 0.84, "CCSD(T)": 0.9}], "agreement": {"margin": 0.05, "all methods": {"on_each_member's_sign": {"agree": 3, "disagree": 0}, "on_each_pair's_order": {"agree": 3, "disagree": 0}}, "PBE0-D3(BJ) against ωB97M-V": {"on_each_member's_sign": {"agree": 3, "disagree": 0}, "on_each_pair's_order": {"agree": 3, "disagree": 0}, "mean_difference": -0.0667, "mean_absolute_difference_as_percent_of_the_mean_size": 5.6, "mean_absolute_difference_in_changes_between_members_as_percent_of_their_mean_size": 26.5}, "r²SCAN-D4 against ωB97M-V": {"on_each_member's_sign": {"agree": 3, "disagree": 0}, "on_each_pair's_order": {"agree": 3, "disagree": 0}, "mean_difference": -0.123, "mean_absolute_difference_as_percent_of_the_mean_size": 10.4, "mean_absolute_difference_in_changes_between_members_as_percent_of_their_mean_size": 2.9}, "B2GP-PLYP-D3(BJ) against ωB97M-V": {"on_each_member's_sign": {"agree": 3, "disagree": 0}, "on_each_pair's_order": {"agree": 3, "disagree": 0}, "mean_difference": -0.157, "mean_absolute_difference_as_percent_of_the_mean_size": 13.2, "mean_absolute_difference_in_changes_between_members_as_percent_of_their_mean_size": 17.6}, "CCSD(T) against ωB97M-V": {"on_each_member's_sign": {"agree": 3, "disagree": 0}, "on_each_pair's_order": {"agree": 3, "disagree": 0}, "mean_difference": -0.0767, "mean_absolute_difference_as_percent_of_the_mean_size": 6.5, "mean_absolute_difference_in_changes_between_members_as_percent_of_their_mean_size": 20.6}}}, {"quantity": "the threshold at 0 K of dissociative ionisation, in eV", "methods_and_checks": ["A threshold is the least energy that an electron has to bring for the parts at rest, with no barrier or resonance calculated, and a negative one means that the step gives out energy. Single points in PySCF, in a triple-zeta basis with diffuse functions (quadruple zeta for CCSD(T)), on ωB97X-D3(BJ) structures, with a shared spin–orbit shift and, unless the value is vertical, zero-point energy. A member may never have been made. Each ion has the lowest form that any start reached. Other isomers weren't searched for, and may lie lower. The check that follows covers only the members that are marked as within it. On 16 measured thresholds of dissociative ionisation (of halomethanes, three hydrides and three carbonyls), ωB97M-V is off by a mean of 0.25 eV (2.1%), which passes the limit of 3% that was set beforehand, as do its trends."], "members": [{"member": "e⁻ + CH2FBr → CH2Br⁺ + F + 2 e⁻ (X = H)", "note": "It's within the check.", "ωB97M-V": 13.26, "PBE0-D3(BJ)": 13.28, "r²SCAN-D4": 13.32, "B2GP-PLYP-D3(BJ)": 13.16, "CCSD(T)": 13.2}, {"member": "e⁻ + CFCl2Br → CCl2Br⁺ + F + 2 e⁻ (X = Cl)", "note": "It's within the check.", "ωB97M-V": 12.43, "PBE0-D3(BJ)": 12.29, "r²SCAN-D4": 12.29, "B2GP-PLYP-D3(BJ)": 12.27, "CCSD(T)": 12.45}, {"member": "e⁻ + CFBrI2 → CBrI2⁺ + F + 2 e⁻ (X = I)", "note": "It's within the check.", "ωB97M-V": 11.95, "PBE0-D3(BJ)": 11.73, "r²SCAN-D4": 11.72, "B2GP-PLYP-D3(BJ)": 11.65, "CCSD(T)": 11.81}], "agreement": {"margin": 0.05, "all methods": {"on_each_member's_sign": {"agree": 3, "disagree": 0}, "on_each_pair's_order": {"agree": 3, "disagree": 0}}, "PBE0-D3(BJ) against ωB97M-V": {"on_each_member's_sign": {"agree": 3, "disagree": 0}, "on_each_pair's_order": {"agree": 3, "disagree": 0}, "mean_difference": -0.113, "mean_absolute_difference_as_percent_of_the_mean_size": 1.0, "mean_absolute_difference_in_changes_between_members_as_percent_of_their_mean_size": 18.3}, "r²SCAN-D4 against ωB97M-V": {"on_each_member's_sign": {"agree": 3, "disagree": 0}, "on_each_pair's_order": {"agree": 3, "disagree": 0}, "mean_difference": -0.103, "mean_absolute_difference_as_percent_of_the_mean_size": 1.1, "mean_absolute_difference_in_changes_between_members_as_percent_of_their_mean_size": 22.1}, "B2GP-PLYP-D3(BJ) against ωB97M-V": {"on_each_member's_sign": {"agree": 3, "disagree": 0}, "on_each_pair's_order": {"agree": 3, "disagree": 0}, "mean_difference": -0.187, "mean_absolute_difference_as_percent_of_the_mean_size": 1.5, "mean_absolute_difference_in_changes_between_members_as_percent_of_their_mean_size": 15.3}, "CCSD(T) against ωB97M-V": {"on_each_member's_sign": {"agree": 3, "disagree": 0}, "on_each_pair's_order": {"agree": 3, "disagree": 0}, "mean_difference": -0.06, "mean_absolute_difference_as_percent_of_the_mean_size": 0.6, "mean_absolute_difference_in_changes_between_members_as_percent_of_their_mean_size": 12.2}}}, {"quantity": "the threshold at 0 K of dissociative attachment, with the electron on what remains, in eV", "methods_and_checks": ["A threshold is the least energy that an electron has to bring for the parts at rest, with no barrier or resonance calculated, and a negative one means that the step gives out energy. Single points in PySCF, in a triple-zeta basis with diffuse functions (quadruple zeta for CCSD(T)), on ωB97X-D3(BJ) structures, with a shared spin–orbit shift and, unless the value is vertical, zero-point energy. A member may never have been made. Each ion has the lowest form that any start reached. Other isomers weren't searched for, and may lie lower. Thresholds of attachment aren't checked against measurements."], "members": [{"member": "e⁻ + CH2FBr → CH2Br⁻ + F (X = H)", "ωB97M-V": 3.8, "PBE0-D3(BJ)": 3.84, "r²SCAN-D4": 3.83, "B2GP-PLYP-D3(BJ)": 3.79, "CCSD(T)": 3.74}, {"member": "e⁻ + CFCl2Br → CCl2Br⁻ + F (X = Cl)", "ωB97M-V": 2.42, "PBE0-D3(BJ)": 2.36, "r²SCAN-D4": 2.31, "B2GP-PLYP-D3(BJ)": 2.31, "CCSD(T)": 2.28}, {"member": "e⁻ + CFBrI2 → CBrI2⁻ + F (X = I)", "ωB97M-V": 2.01, "PBE0-D3(BJ)": 1.88, "r²SCAN-D4": 1.82, "B2GP-PLYP-D3(BJ)": 1.85, "CCSD(T)": 1.8}], "agreement": {"margin": 0.05, "all methods": {"on_each_member's_sign": {"agree": 3, "disagree": 0}, "on_each_pair's_order": {"agree": 3, "disagree": 0}}, "PBE0-D3(BJ) against ωB97M-V": {"on_each_member's_sign": {"agree": 3, "disagree": 0}, "on_each_pair's_order": {"agree": 3, "disagree": 0}, "mean_difference": -0.05, "mean_absolute_difference_as_percent_of_the_mean_size": 2.8, "mean_absolute_difference_in_changes_between_members_as_percent_of_their_mean_size": 9.5}, "r²SCAN-D4 against ωB97M-V": {"on_each_member's_sign": {"agree": 3, "disagree": 0}, "on_each_pair's_order": {"agree": 3, "disagree": 0}, "mean_difference": -0.09, "mean_absolute_difference_as_percent_of_the_mean_size": 4.0, "mean_absolute_difference_in_changes_between_members_as_percent_of_their_mean_size": 12.3}, "B2GP-PLYP-D3(BJ) against ωB97M-V": {"on_each_member's_sign": {"agree": 3, "disagree": 0}, "on_each_pair's_order": {"agree": 3, "disagree": 0}, "mean_difference": -0.0933, "mean_absolute_difference_as_percent_of_the_mean_size": 3.4, "mean_absolute_difference_in_changes_between_members_as_percent_of_their_mean_size": 8.4}, "CCSD(T) against ωB97M-V": {"on_each_member's_sign": {"agree": 3, "disagree": 0}, "on_each_pair's_order": {"agree": 3, "disagree": 0}, "mean_difference": -0.137, "mean_absolute_difference_as_percent_of_the_mean_size": 5.0, "mean_absolute_difference_in_changes_between_members_as_percent_of_their_mean_size": 8.4}}}]}